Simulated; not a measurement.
{"formula": "Na2Cu4S3", "space_group": "C2/m", "property": "point defect", "of": {"defect": "S vacancy", "site": ["S", "4i", 0.3509, 0, 0.4554]}, "method": {"name": "DD-RSH-CAM supercell at one k-point, with the atoms held where r²SCAN left them after a search in PBEsol, and corrected for its size", "program": "VASP 6.6.1, with our DFT code for the band gap and the permittivities, and pydefect 0.10.1 for the correction", "known_error": "Seven anion vacancies' levels were 0.2 eV from measured ones on average."}, "notes": ["The remaining notes are on the crystal's structure and ground state.", "r²SCAN puts Cu's and Ag's filled d levels too high, so such a compound's gap is typically 0.6 to 1.1 eV too narrow, and can close."], "caution": "Some of these results are doubtful; see the notes after them.", "values": {"host_band_gap_eV": 1.17, "stable_charges": [0], "further_charges_may_be_stable": true, "transition_levels": []}, "structure": {"cell": {"a": 15.959, "b": 3.798, "c": 10.198, "beta": 107.92}, "sites": [["Na", "4i", 0.1688, 0, 0.3423], ["Na", "4i", 0.3122, 0, 0.1573], ["Cu", "4i", 0.0896, 0, 0.0079], ["Cu", "4i", 0.0863, 0, 0.5869], ["Cu", "4i", 0.475, 0, 0.8676], ["Cu", "4i", 0.4843, 0, 0.6178], ["S", "4i", 0.0282, 0, 0.7722], ["S", "4i", 0.3355, 0, 0.8859], ["S", "4i", 0.3509, 0, 0.4554]], "relaxed_in": "r²SCAN", "starting_structure": "a measured one from the Crystallography Open Database"}, "ground_state": {"method": "r²SCAN", "program": "our DFT code", "energy_above_hull_meV_per_atom": 19, "magnetic_order": "none"}, "notes_on_the_results": {"notes": ["Those differ slightly, which adds to the error of any difference between the runs, and can by itself fail a check.", "Charges from +2 to 0 were calculated, in a supercell of 54 atoms whose images lie 9.8 Å apart. There, at one mean-value k-point, away from Γ, VASP relaxed seven defect structures with PBEsol, and then, with r²SCAN, the best at each charge that the defect held. A relaxation stops, often at its first step in the second functional, once it is predicted to gain under 4 meV more in the first or 8 meV in the second, and that gain is counted. One that runs out of steps may have up to 50 meV left. The size correction (after Kumagai and Oba) uses a static permittivity of 10.3 to 16.0 by axis, from our DFT code's perturbation theory with r²SCAN. That functional gives this crystal a direct gap of only 0.13 eV, so the permittivity is a rough one, from a coarse k-mesh that avoids the points of high symmetry. Of three sites it is on the one that is lowest at a charge of +2, by 0.17 and 0.25 eV in PBEsol. Its other charges were started only there, and on another site its levels may differ.", "VASP then ran DD-RSH-CAM on one of the defect's structures and on the perfect cell, with the atoms held. Those are the states that were stable in r²SCAN or might become so, and the hybrid hasn't tested any other charge. The valence-band top is the perfect cell's highest level, moved by r²SCAN's step from its k-point to the true top, and the gap of 1.2 eV is DD-RSH-CAM's by our DFT code. DD-RSH-CAM's share of exact exchange falls from 100% at short range to 11% at long range, which is the inverse of the crystal's electronic permittivity, and is half way between at 0.4 Å. In our tests DD-RSH-CAM gives Cu₂O its measured gap, but makes those of CuCl, CuBr and CuI 0.5 to 0.8 eV too wide.", "The defect is neutral at every Fermi level, with no level found in the gap. No positive state was found to be stable in the gap. No negative state was found to be stable in the gap.", "Counting from the valence-band top, the study from r²SCAN's energies, in HSE06's gap of 0.8 eV, has no level in the gap.", "At a charge of 0, its 3 nearest Cu (at first 2.25 Å away) move about 0.15 Å inwards.", "No run was made at a negative charge, since the search stops where PBEsol shows no level of the defect's own for more electrons, so such a state isn't ruled out."]}, "run_times": {"this_property": ["Our DFT code, r²SCAN DFPT permittivity and Born charges with their ground state (18 atoms, 120 k-points, further k-points of its own for the field's response): 3.0 min on 16 vCPUs (AMD EPYC).", "Our DFT code, RPA@r²SCAN dielectric matrix at one q-point with its ground state (18 atoms, 3 k-points, 1,227 empty bands, 150 eV screening cutoff): 23 s on 16 vCPUs (AMD EPYC).", "Our DFT code, DD-RSH-CAM single point (18 atoms, 60 k-points): 3.9 min on 16 vCPUs (AMD EPYC).", "Our DFT code, r²SCAN single point (18 atoms, 36 k-points): 15 s on 4 vCPUs (AMD EPYC).", "Our DFT code, HSE06 single point, 2 runs (18 atoms, 60 k-points): 3.0 to 3.8 min each on 16 vCPUs (AMD EPYC).", "Our DFT code, HSE06 single point with band energies (18 atoms, 60 k-points, bands at 5 k-points): 6.9 min on 16 vCPUs (AMD EPYC).", "Our DFT code, r²SCAN single point with band energies (18 atoms, 60 k-points, bands at 4 k-points): 18 s on 4 vCPUs (AMD EPYC).", "Our DFT code, r²SCAN DFPT permittivity and Born charges with their ground state (18 atoms, 36 k-points): 5.8 min on 16 vCPUs (AMD EPYC).", "Our DFT code, r²SCAN DFPT Γ-point phonons with their ground state (18 atoms, 36 k-points): 30 min on 16 vCPUs (AMD EPYC).", "pydefect, finite-size charge corrections, 5 runs: 2 to 3 s each on 4 vCPUs (AMD EPYC), summing to 14 s.", "Its runs, timed or not, include those on the perfect crystal, and the semilocal search for the defect's structures."]}}